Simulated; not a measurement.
{"formula": "Ba8BiSb3I4", "space_group": "R-3m", "property": "electric field gradients and quadrupole couplings", "method": {"name": "r²SCAN+rVV10", "program": "dft", "known_error": "In our tests on 74 crystals, 83 quadrupole couplings of various elements lay typically 10% from the measured ones, and within 25% four times in five, though small ones can be far off."}, "notes": ["The gradients are for atoms at rest. Vzz is the tensor's principal value of largest size. A coupling is the size of eQVzz/h, for the isotope's tabulated quadrupole moment Q (Stone, IAEA, INDC(NDS)-0833, 2021, and for Bi arXiv:2503.19488). A site's number counts its element's sites in the structure's order. The gradients are calculated with harder PAW data than usual, which can change the gradients at elements other than Bi by about a tenth.", "Spin–orbit coupling is left out, which can move the gradients at and beside Bi, Sb and I. In our tests it moved some heavy elements' by next to nothing, and Bi's in Bi₂Se₃ by over half.", "The remaining notes are on the crystal's structure and ground state.", "The ground state's two gaps alone don't show whether spin–orbit coupling has inverted the bands.", "Without spin–orbit coupling, the gap in r²SCAN+rVV10 of a compound of Pb, Bi or Po can be far wider than the real one, as it is in PbTe and Bi₂Te₃.", "With spin–orbit coupling a gap in r²SCAN+rVV10 is usually too narrow, unless the bands are inverted, so it needn't be nearer the real one than the gap without."], "structure": {"cell": {"a": 10.129, "c": 24.539}, "sites": [["Ba", "6c", 0, 0, 0.2603], ["Ba", "18h", 0.1656, 0.8344, 0.5933], ["Bi", "3a", 0, 0, 0], ["Sb", "9e", 0.5, 0, 0], ["I", "3b", 0, 0, 0.5], ["I", "9d", 0.5, 0, 0.5]], "relaxed_in": "r²SCAN+rVV10", "starting_structure": "a calculated one from the Alexandria database"}, "values": {"sites": {"Ba1": {"Vzz_1e21_V_per_m2": 4.05, "asymmetry": 0.0, "isotope": "137Ba", "quadrupole_coupling_size_MHz": 23.1, "highest_NQR_line_MHz": 11.6}, "Ba2": {"Vzz_1e21_V_per_m2": 3.96, "asymmetry": 0.15, "isotope": "137Ba", "quadrupole_coupling_size_MHz": 22.6, "highest_NQR_line_MHz": 11.3}, "Bi": {"Vzz_1e21_V_per_m2": 11.8, "asymmetry": 0.0, "Vzz_axis": "along c", "isotope": "209Bi", "quadrupole_coupling_size_MHz": 120, "highest_NQR_line_MHz": 20.0}, "Sb": {"Vzz_1e21_V_per_m2": 5.16, "asymmetry": 0.06, "isotope": "121Sb", "quadrupole_coupling_size_MHz": 67.8, "highest_NQR_line_MHz": 20.3}, "I1": {"Vzz_1e21_V_per_m2": -4.24, "asymmetry": 0.0, "isotope": "127I", "quadrupole_coupling_size_MHz": 70.6, "highest_NQR_line_MHz": 21.2}, "I2": {"Vzz_1e21_V_per_m2": -4.69, "asymmetry": 0.13, "isotope": "127I", "quadrupole_coupling_size_MHz": 78.1, "highest_NQR_line_MHz": 23.4}}}, "ground_state": {"method": "r²SCAN+rVV10", "program": "dft", "energy_above_hull_meV_per_atom": 0, "magnetic_order": "none"}, "notes_on_the_results": {"notes": ["By Löwdin's projections, Bi's p orbital along the axis of Vzz holds 1.35 electrons, and the two across it 1.33 each on average. These counts move charge from anions to cations, so they compare only between sites with like neighbours, and to about 0.03 electron. In our tests an imbalance of under 0.2 electron followed the gradient poorly."]}, "run_times": {"this_property": ["r²SCAN+rVV10 single point with electric field gradients (16 atoms, 4×4×4 k-mesh, 800 eV cutoff): 76 s on 16 vCPUs (Intel Xeon).", "r²SCAN+rVV10 single point (16 atoms, 4×4×4 k-mesh): 26 s on 16 vCPUs (Intel Xeon).", "Together these used 27 vCPU-minutes."]}}